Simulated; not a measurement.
{"formula": "MgGeO3", "space_group": "Cmcm", "property": "point defect", "of": {"defect": "interstitial Ge"}, "method": {"name": "DD-RSH-CAM supercell at one k-point, with the atoms held where r²SCAN left them after a search in PBEsol, and corrected for its size", "program": "VASP 6.6.1, with our DFT code for the band gap and the permittivities, and pydefect 0.10.1 for the correction", "known_error": "This sort of defect wasn't checked systematically, but donors' levels deeper than 0.1 eV were 0.4 eV from measured ones on average, and anion vacancies' 0.2 eV."}, "notes": ["Charges from +4 to 0 were calculated, in a supercell of 120 atoms whose images lie 10.9 Å apart. There, at one mean-value k-point, away from Γ, VASP relaxed 19 defect structures with PBEsol, and then, with r²SCAN, the best at each charge that the defect held. A relaxation stops, often at its first step in the second functional, once it is predicted to gain under 4 meV more in the first or 8 meV in the second, and that gain is counted. One that runs out of steps may have up to 50 meV left. The size correction (after Kumagai and Oba) uses a static permittivity of 11 to 36 by axis.", "Only its likeliest places were calculated, so a lower one may have been missed. Only the nearest neighbours are listed, so longer bonds may be left out.", "In our tests on nine oxides of Zn, Cd or main-group metals, DD-RSH-CAM's gap was always wider than the measured one, by 0.7 eV on average. So this gap may be too wide, and levels may lie nearer one edge or both than is given.", "The remaining notes are on the crystal's structure and ground state.", "The gap in r²SCAN is typically 20 to 30% too narrow, by our tests."], "caution": "Some of these results are doubtful; see the notes after them.", "values": {"host_band_gap_eV": 6.25, "stable_charges": [4, 2, 0], "further_charges_may_be_stable": true, "transition_levels": [{"charges": "+4/+2", "above_valence_band_eV": 3.5, "below_conduction_band_eV": 2.74}, {"charges": "+2/0", "above_valence_band_eV": 5.03, "below_conduction_band_eV": 1.21}]}, "structure": {"cell": {"a": 2.809, "b": 9.342, "c": 6.931}, "sites": [["Mg", "4c", 0, 0.26, 0.25], ["Ge", "4a", 0, 0, 0], ["O", "4c", 0, 0.9169, 0.25], ["O", "8f", 0, 0.3691, 0.5599]], "relaxed_in": "r²SCAN", "starting_structure": "a calculated one from the Materials Project"}, "ground_state": {"method": "r²SCAN", "program": "our DFT code", "energy_above_hull_meV_per_atom": 140, "magnetic_order": "none"}, "notes_on_the_results": {"notes": ["VASP then ran DD-RSH-CAM on five of the defect's structures and on the perfect cell, with the atoms held. Those are the states that were stable in r²SCAN or might become so, and the hybrid hasn't tested any other charge. The valence-band top is the perfect cell's highest level, moved by r²SCAN's step from its k-point to the true top, and the gap of 6.2 eV is DD-RSH-CAM's by our DFT code. DD-RSH-CAM's share of exact exchange falls from 100% at short range to 27% at long range, which is the inverse of the crystal's electronic permittivity, and is half way between at 0.3 Å.", "As the Fermi level rises through the gap, the defect's charge goes from +4 to +2, then 0. (+4/+2) lies 3.50 eV above the valence-band top and 2.74 eV below the conduction-band bottom. It takes more than one electron at once (negative U), and there the charge +3 lies 0.45 eV higher. (+2/0) lies 5.03 eV above the valence-band top and 1.21 eV below the conduction-band bottom. It takes more than one electron at once, but there the charge +1 lies 0.10 eV higher, so near that a negative U isn't shown. No negative state was found to be stable in the gap.", "Counting from the valence-band top, the study from r²SCAN's energies, in HSE06's gap of 4.7 eV, has (+4/+2) at 2.29 eV; (+2/0) at 3.91 eV. That puts (+4/+2) 2.44 eV and (+2/0) 0.82 eV below HSE06's conduction-band bottom.", "At a charge of +2, it has 4 O at 1.80 to 1.93 Å, and one Ge atom has moved 0.9 Å away from it. At a charge of 0, it has 3 O at 1.94 to 2.04 Å, 1 Mg at 2.21 Å and 1 Ge at 2.24 Å, and one Mg atom has moved 0.9 Å away from it. At a charge of +4, it has 4 O at 1.73 to 1.82 Å, and one Ge atom has moved 1.5 Å away from it.", "At a charge of +4, DD-RSH-CAM leaves a force of 1.1 eV/Å, net of any in the perfect cell, on an atom, so that state might gain up to some tenths of an eV by relaxing.", "No run was made at a negative charge, since the search stops where PBEsol shows no level of the defect's own for more electrons, so such a state isn't ruled out.", "The remaining notes are on the crystal's structure and ground state.", "The crystal lies 140 meV per atom above another structure of this formula, a measured one (COD 9000963) in space group C2/c."]}, "run_times": {"this_property": ["Our DFT code, r²SCAN DFPT permittivity and Born charges with their ground state (10 atoms, 120 k-points, further k-points of its own for the field's response): 8 s on 16 vCPUs (AMD EPYC).", "Our DFT code, RPA@r²SCAN dielectric matrix at one q-point with its ground state (10 atoms, 6 k-points, 816 empty bands, 150 eV screening cutoff): 11 s on 4 vCPUs (AMD EPYC).", "Our DFT code, DD-RSH-CAM single point (10 atoms, 81 k-points): 13 s on 16 vCPUs (AMD EPYC).", "Our DFT code, DD-RSH-CAM's screened stand-in single point with band energies (10 atoms, 81 k-points, bands at 4 k-points): 46 s on 16 vCPUs (AMD EPYC).", "Our DFT code, r²SCAN single point (10 atoms, 120 k-points): 8 s on 4 vCPUs (AMD EPYC).", "Our DFT code, HSE06 single point with band energies (10 atoms, 81 k-points, bands at 4 k-points): 24 s on 16 vCPUs (AMD EPYC).", "Our DFT code, r²SCAN single point with band energies (10 atoms, 300 k-points, bands at 4 k-points): 18 s on 4 vCPUs (AMD EPYC).", "Our DFT code, r²SCAN DFPT Γ-point phonons, permittivity and Born charges with their ground state (10 atoms, 120 k-points, further k-points of its own for the field's response): 12 s on 16 vCPUs (AMD EPYC).", "pydefect, finite-size charge corrections, 22 runs: 2 to 3 s each on 4 vCPUs (AMD EPYC), summing to 56 s.", "Its runs, timed or not, include those on the perfect crystal, and the semilocal search for the defect's structures."]}}